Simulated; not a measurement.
{"formula": "Y4N2Se2S", "space_group": "C2/m", "property": "band gap", "method": {"name": "HSE06, without phonons or spin–orbit coupling, but for the values that name the coupling", "program": "dft", "known_error": "In our tests on 150 semiconductors to which it gave 1 to 4 eV, HSE06 missed the measured gap by 0.3 eV on average, and was up to about 1 eV too narrow in ionic ones."}, "notes": ["HSE06's band edges were sought on its k-mesh, at points where the ground state's bands lie at or near their edges, and where its own levels pointed to a narrower gap. So a place that symmetry doesn't fix is usually taken from those bands, and is only rough.", "Coordinates of k are in the reciprocal axes of the conventional cell."], "structure": {"cell": {"a": 13.254, "b": 3.905, "c": 10.077, "beta": 129.8}, "sites": [["Y", "4i", 0.241, 0, 0.3561], ["Y", "4i", 0.4415, 0, 0.1438], ["N", "4i", 0.3531, 0, 0.6403], ["Se", "4i", 0.165, 0, 0.7725], ["S", "2a", 0, 0, 0]], "relaxed_in": "r²SCAN", "starting_structure": "a calculated one, made by putting other elements into a structure from the Materials Project or the Crystallography Open Database and relaxing it with the learned potential PET-OMat"}, "values": {"band_gap_eV": 2.38, "gap_type": "indirect, but nearly direct", "valence_top_at": "zone-boundary point k = (1, 0, −0.5)", "conduction_bottom_at": "near k = (0.72, 0, −0.82)", "least_direct_gap_eV": 2.41, "least_direct_gap_at": "zone-boundary point k = (1, 0, −0.5)", "band_gap_with_spin_orbit_eV": 2.38}, "ground_state": {"method": "r²SCAN", "program": "dft", "energy_above_hull_meV_per_atom": 0, "band_gap_eV": 1.78, "magnetic_order": "none"}, "notes_on_the_results": {"notes": ["Spin–orbit coupling doesn't change the gap in r²SCAN on this structure, and so is taken not to change HSE06's."]}, "run_times": {"this_property": ["HSE06 single point with band energies (9 atoms, 60 k-points, bands at 4 k-points): 51 s on 16 vCPUs (Intel Xeon).", "r²SCAN+SOC single point with band energies (9 atoms, 48 k-points, with a search for the band edges over many further k-points): 10 s on 16 vCPUs (AMD EPYC).", "Together these used 16 vCPU-minutes.", "Of these, the runs added for a study of the band edges with spin–orbit coupling (methods run: r²SCAN+SOC) used 2.7 vCPU-minutes.", "A calculation may also rest on runs that weren't added for it."]}}